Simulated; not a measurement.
{"formula": "BaSn2", "space_group": "Fd-3m", "property": "band gap", "method": {"name": "HSE06, without phonons or spin–orbit coupling, but for the values that name the coupling", "program": "dft", "known_error": "In our tests HSE06 closed several narrow gaps, of up to 0.3 eV, and an optical one of 0.75 eV. A zero can also be false where the real crystal has a lower symmetry."}, "values": {"band_gap_eV": 0.0, "band_gap_with_spin_orbit_eV": 0.0}, "structure": {"origin_choice": 2, "cell": {"a": 9.163}, "sites": [["Ba", "8a", 0.125, 0.125, 0.125], ["Sn", "16d", 0.5, 0.5, 0.5]], "relaxed_in": "r²SCAN", "starting_structure": "a calculated one from the Alexandria database"}, "ground_state": {"method": "r²SCAN", "program": "dft", "energy_above_hull_meV_per_atom": 132, "band_gap_eV": 0.0, "band_gap_with_spin_orbit_eV": 0.0, "magnetic_order": "none"}, "notes_on_the_results": {"notes": ["When HSE06 is made self-consistent with spin–orbit coupling, any gap is still under 0.05 eV.", "The remaining notes are on the crystal's structure and ground state.", "The crystal lies 132 meV per atom above another structure of this formula, a measured one (COD 8102994) in space group P-3m1."]}, "run_times": {"this_property": ["HSE06 single point with band energies (6 atoms, 5×5×5 k-mesh, bands at 8 k-points): 19 s on 16 vCPUs (AMD EPYC).", "HSE06+SOC single point with band energies (6 atoms, 5×5×5 k-mesh, bands at 3 k-points): 2.2 min on 16 vCPUs (AMD EPYC).", "Together these used 41 vCPU-minutes."]}}